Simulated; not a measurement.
{"formula": "Sc4AsTe3", "space_group": "Cmmm", "property": "Bader charges", "method": {"name": "r²SCAN, with Bader's analysis of the density", "program": "our DFT code", "known_error": "In our tests on over 100 crystals, our DFT code's and VASP's mean charges of an element differed by 0.01 e in the median, and by about 0.3 e at most, in perchlorates, where our DFT code's match a calculation with all the electrons."}, "notes": ["Sites are numbered by element in the order of the structure's list, and are given only where an element's atoms differ by 0.05 e or more.", "A Bader charge is not an oxidation state: in a salt it's usually smaller, and in an alloy it also counts how the atoms share the space.", "Our own script averages the atoms' charges, and gives any maximum of the density on a bond between two like atoms of a non-metal or metalloid to those atoms.", "Electrons between the atoms, as in an electride, count as an atom's unless the density has a maximum there.", "The values leave out spin–orbit coupling."], "values": {"mean_charges_e": {"Sc": 1.56, "As": -2.02, "Te": -1.41}, "charges_of_unlike_sites_e": {"Te1": -1.33, "Te2": -1.45}, "mean_basin_volumes_Å3": {"Sc": 12.2, "As": 32.1, "Te": 37.8}}, "structure": {"cell": {"a": 8.269, "b": 11.612, "c": 4.052}, "sites": [["Sc", "4g", 0.2818, 0, 0], ["Sc", "4j", 0, 0.2705, 0.5], ["As", "2c", 0.5, 0, 0.5], ["Te", "2d", 0, 0, 0.5], ["Te", "4e", 0.25, 0.25, 0]], "relaxed_in": "r²SCAN", "starting_structure": "a calculated one from the Alexandria database"}, "ground_state": {"method": "r²SCAN", "program": "our DFT code", "energy_above_hull_meV_per_atom": 49, "magnetic_order": "none"}, "run_times": {"this_property": ["Our DFT code, r²SCAN single point with Bader charges (8 atoms, 432 k-points): 26 s on 4 vCPUs (AMD EPYC)."]}}